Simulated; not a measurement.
{"formula": "Ca6Zn5Ge", "space_group": "Cmmm", "property": "electric field gradients and quadrupole couplings", "method": {"name": "r²SCAN", "program": "dft", "known_error": "In our tests on 74 crystals, 83 quadrupole couplings of various elements lay typically 10% from the measured ones, and within 25% four times in five, though small ones can be far off."}, "notes": ["The gradients are for atoms at rest. Vzz is the tensor's principal value of largest size. A coupling is the size of eQVzz/h, for the isotope's tabulated quadrupole moment Q (Stone, IAEA, INDC(NDS)-0833, 2021). A site's number counts its element's sites in the structure's order."], "caution": "Some of these results are doubtful; see the notes after them.", "values": {"sites": {"Ca1": {"Vzz_1e21_V_per_m2": 0.43, "asymmetry": 0.55, "isotope": "43Ca", "quadrupole_coupling_size_MHz": 0.424, "highest_NQR_line_MHz": 0.088}, "Ca2": {"Vzz_1e21_V_per_m2": -0.63, "asymmetry": 0.58, "isotope": "43Ca", "quadrupole_coupling_size_MHz": 0.619, "highest_NQR_line_MHz": 0.128}, "Zn1": {"Vzz_1e21_V_per_m2": 4.35, "asymmetry": 0.06, "Vzz_axis": "along c", "isotope": "67Zn", "quadrupole_coupling_size_MHz": 12.8, "highest_NQR_line_MHz": 3.85}, "Zn2": {"Vzz_1e21_V_per_m2": -0.33, "asymmetry": 0.22, "Vzz_axis": "along c", "isotope": "67Zn", "quadrupole_coupling_size_MHz": 0.96, "highest_NQR_line_MHz": 0.285}, "Zn3": {"Vzz_1e21_V_per_m2": -1.86, "asymmetry": 0.28, "Vzz_axis": "along c", "isotope": "67Zn", "quadrupole_coupling_size_MHz": 5.49, "highest_NQR_line_MHz": 1.62}, "Ge": {"Vzz_1e21_V_per_m2": -2.53, "asymmetry": 0.33, "isotope": "73Ge", "quadrupole_coupling_size_MHz": 12.0, "highest_NQR_line_MHz": 1.98}}}, "structure": {"cell": {"a": 5.14, "b": 15.48, "c": 7.295}, "sites": [["Ca", "4k", 0, 0, 0.2539], ["Ca", "8n", 0, 0.3355, 0.2495], ["Zn", "2b", 0.5, 0, 0], ["Zn", "4i", 0, 0.1674, 0], ["Zn", "4j", 0, 0.1737, 0.5], ["Ge", "2c", 0.5, 0, 0.5]], "relaxed_in": "r²SCAN", "starting_structure": "a calculated one from the Alexandria database"}, "ground_state": {"method": "r²SCAN", "program": "dft", "energy_above_hull_meV_per_atom": 68, "magnetic_order": "none"}, "notes_on_the_results": {"notes": ["At Zn3, a coarser mesh of k-points changes the gradient by 5%.", "At Ca1, Ca2 and Ge, a coarser mesh of k-points may change the gradient by up to a quarter, or by 0.04 × 10²¹ V/m² where it is small."]}, "run_times": {"this_property": ["r²SCAN single point with electric field gradients, 2 runs (12 atoms): 9 s (320 k-points) and 14 s (648 k-points) on 16 vCPUs (AMD EPYC)."]}}